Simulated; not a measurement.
{"formula": "YScSbSe", "space_group": "R3m", "property": "Bader charges", "method": {"name": "r²SCAN+rVV10, with Bader's analysis of the density", "program": "our DFT code", "known_error": "In our tests on over 100 crystals, our DFT code's and VASP's mean charges of an element differed by 0.01 e in the median, and by about 0.3 e at most, in perchlorates, where our DFT code's match a calculation with all the electrons."}, "notes": ["A Bader charge is not an oxidation state: in a salt it's usually smaller, and in an alloy it also counts how the atoms share the space.", "Our own script averages the atoms' charges, and gives any maximum of the density on a bond between two like atoms of a non-metal or metalloid to those atoms.", "Electrons between the atoms, as in an electride, count as an atom's unless the density has a maximum there.", "The values leave out spin–orbit coupling."], "caution": "The crystal's structure or ground state is in some doubt; see the notes after the results.", "values": {"mean_charges_e": {"Y": 1.59, "Sc": 1.6, "Sb": -1.63, "Se": -1.56}, "mean_basin_volumes_Å3": {"Y": 18.0, "Sc": 11.8, "Sb": 37.8, "Se": 31.5}}, "structure": {"cell": {"a": 4.025, "c": 21.189}, "sites": [["Y", "3a", 0, 0, 0], ["Sc", "3a", 0, 0, 0.1774], ["Sb", "3a", 0, 0, 0.7614], ["Se", "3a", 0, 0, 0.581]], "relaxed_in": "r²SCAN+rVV10", "starting_structure": "a calculated one from the Alexandria database"}, "ground_state": {"method": "r²SCAN+rVV10", "program": "our DFT code", "energy_above_hull_meV_per_atom": 104, "magnetic_order": "ferromagnetic", "kind_of_order_is_decided_in_this_method": false}, "notes_on_the_results": {"notes": ["The remaining notes are on the crystal's structure and ground state.", "The magnetic order is undecided, since a rougher run with opposed spins, which are slight within the atomic spheres, ended near or below parallel spins and wasn't followed up. DFT often gives a metal weak moments that the real one lacks, so this one's may not be real."]}, "run_times": {"this_property": ["Our DFT code, r²SCAN+rVV10 single point with Bader charges (4 atoms, 2,704 k-points, spin-polarised): 49 s on 16 vCPUs (Intel Xeon)."]}}